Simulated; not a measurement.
{"formula": "Ca4Au", "space_group": "Pm-3m", "property": "magnetic ground state among collinear orders", "method": {"name": "r²SCAN", "program": "dft", "known_error": "On metals with no moment on V to Ni or in an f shell in our tests, it told rightly whether a magnet has a net moment or is an antiferromagnet in 4 of 7, gave moments to 7 of 18 that have no magnetic order, and made weak magnets' moments several times too large. Its competing phases and elements may have used any of our builds. Put on one zero, their energies agreed within 0.13 meV per atom in nine of ten, but about one magnetic run in fifty ended in another state."}, "notes": ["The moments are spins alone, and a site's is that within a sphere whose radius is about 0.4 of its atom's shortest bond.", "A label such as Ca1 counts that element's sites, in the structure's order.", "The values with spin–orbit coupling rest on a further run, with no atom moved and the spins started along c. All the others leave it out.", "The polarisation is averaged over about 0.1 eV."], "caution": "Some of these results are doubtful; see the notes after them.", "values": {"magnetic_order": "ferromagnetic", "kind_of_order_is_decided_in_this_method": false, "net_moment_μB_per_formula_unit": 0.16, "magnetisation_T": 0.009, "site_moments_μB": {"Ca1": -0.07}, "spin_polarisation_at_fermi_level_percent": 13, "with_spin_orbit": {"net_spin_moment_μB_per_formula_unit": 0.09}, "without_it_on_the_same_k_points": {"net_spin_moment_μB_per_formula_unit": 0.22}, "list_of_orders": [{"order": "parallel spins", "energy_meV_per_magnetic_atom": 0}, {"order": "no moments", "energy_meV_per_magnetic_atom": 20}]}, "structure": {"cell": {"a": 5.794}, "sites": [["Ca", "1a", 0, 0, 0], ["Ca", "3c", 0, 0.5, 0.5], ["Au", "1b", 0.5, 0.5, 0.5]], "relaxed_in": "r²SCAN", "starting_structure": "a calculated one from the Alexandria database"}, "ground_state": {"method": "r²SCAN", "program": "dft", "energy_above_hull_meV_per_atom": 62}, "notes_on_the_results": {"notes": ["By their coarse meshes of k-points, the list's energies can be several meV off.", "The magnetic order is undecided, since no order with opposed spins was tried. The values are for parallel spins. DFT often gives a metal weak moments that the real one lacks, so this one's may not be real.", "This is the lowest state found from two collinear starts. The list's distances and energies, per magnetic atom, are from rougher runs with fewer k-points, on the structure relaxed from parallel spins. With the two compared states relaxed and with the full k-points, the best other state lies 32 meV per magnetic atom higher. The atoms that count as magnetic here are 1/4 of the Ca.", "Its states at the Fermi level have no value with spin–orbit coupling, since the ground state and the further runs with it and without it don't all have the same net moment, which may or may not be the coupling's doing."]}}